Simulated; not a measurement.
{"fragment": "Hf(CH3NCH2)(N(CH3)2)3", "formula": "HfC8H23N4", "face": "HfSi(210)", "about": "Part of a network of reactions for the thermal atomic layer deposition of HfSi on itself. The slab was cut from the crystal at rev-vdW-DF2's lattice (a = 6.878, b = 3.778, c = 5.234 Å), and is 6.0 Å thick, with its lowest 42% of atoms held and Si outermost. In rev-vdW-DF2 it had the lowest surface energy of 39 endings of 9 low-index faces that aren't polar, each in its smallest cell, at chemical potentials midway between those of the film's equilibria with its two neighbouring solids. In rev-vdW-DF2's tests of this slab with Cl, CO and an adatom, a finer k-mesh than the energies' moved an energy of adsorption by up to 0.004 eV (0.2%), a wider cell (where the site was the same) by 0.009 eV (0.5%), and more held layers by 0.07 eV (4.1%), where the percentages are of those energies' mean size.", "method": "Plane-wave PAW DFT. rev-vdW-DF2 made the structures and vibrations, from starts that learned potentials proposed, and r²SCAN+rVV10, optB88-vdW and RPBE are single points on those structures. optB88-vdW is close kin to rev-vdW-DF2, so their agreement shows little, and RPBE has no dispersion, so it binds large fragments too weakly. A star marks what is adsorbed. Each fragment is alone in its cell on a clean face, where a film that grows is crowded and rough. Energies are electronic, with no zero-point energy unless they say so. The slab is Hf48Si48, with its lowest 40 atoms held, in a cell of 2.14 nm² by 25 Å, with a dipole correction. Its k-mesh is 2×2 shifted for structures and 2×2 shifted for energies, which are extrapolated from a Gaussian smearing of 0.2 eV. Each energy had a search for lower electronic states. rev-vdW-DF2's also tested for a magnet, and the other methods have spin only where it found one. Free molecules and solids were relaxed in rev-vdW-DF2 too, in cells and meshes of their own, and each method has one cutoff for them and the slab. Atoms count as bonded within 1.22 times the sum of their covalent radii plus 0.1 Å, and hollows of different stacking aren't told apart. Wavenumbers are with the slab held still, so by the reduced mass the stretch of a bond to one of its atoms is too low, by up to about half where that atom is much the lighter.", "search": "The learned potential PET-MAD relaxed 112 starts, which were made by docking it at random sites. It then tried 96 changes to the lowest. Another learned potential relaxed 144 more starts. DFT relaxed 4 of the proposed structures.", "known_errors": ["Against 9 binding energies of H, O and small molecules on Ru, Rh and Ir, derived from measurements, the mean absolute error was 0.33 eV (29% of the mean size) in rev-vdW-DF2, 0.49 (43%) in r²SCAN+rVV10, 0.33 (29%) in optB88-vdW and 0.29 (25%) in RPBE. In rev-vdW-DF2, all of them were too strong. RPBE's error is mostly that of NH₃ and two alkanes, which it binds too weakly or not at all. In rev-vdW-DF2, 7 differences between them of over 0.2 eV (0.61 on average) were 25% off, and 100% had the right sign. So rev-vdW-DF2 missed our pass mark (0.2 eV and 25%, with differences under 50% off and 85% right in sign). Trends between faces are barely tested. No measured case had a halogen, a precursor or a large ligand, or was on Mo or a compound.", "In all 26 whole reactions that were checked against tabulated enthalpies (of metal halides, carbonyls and RuO₄), all four methods put the way from the gaseous precursor to the film too far uphill, by a mean 1.6 to 1.9 eV a molecule (47% to 57% of the mean size). Their spread doesn't show this error, and how it's shared among the steps is unknown.", "A random 75 early fragments were searched again, about three times as hard and from another seed. In rev-vdW-DF2 that found a state over 0.1 eV lower (3% of a mean formation energy) in 6 of them, by at most 0.8 eV. The larger ones among them had had about 50 to 65 starts on PET-MAD, where later ones have 112."], "first_starts_that_became_something_else_on_PET-MAD": {"Hf(CH3NCH2)(N(CH3)2)2* + N(CH3)2*": 4, "Hf(N(CH3)2)3* + CH3NCH2*": 2}, "formation_energy_eV": {"reaction": "Hf(solid) + 8 CH4(g) + 4 NH3(g) → Hf(CH3NCH2)(N(CH3)2)3* + 10.5 H2(g)", "rev-vdW-DF2": 2.97, "r²SCAN+rVV10": 3.62, "optB88-vdW": 2.56, "RPBE": 7.78, "range": "5.22 eV, 123% of their mean size (1.06 eV without RPBE)", "signs": "agree"}, "in_rev-vdW-DF2": {"bonded": "Hf to 3 Hf and 2 Si; C to 2 Hf; H to 1 Hf; N to 1 Hf (×3)", "bonds_to_the_slab_Å": {"Hf1–Si(s)": [2.82, 2.85], "Hf1–Hf(s)": [3.39, 3.53, 3.56], "C2–Hf(s)": [2.35, 2.52], "H4–Hf(s)": [2.21], "N5–Hf(s)": [2.32], "N23–Hf(s)": [2.29], "N32–Hf(s)": [2.32]}, "own_bonds_Å": {"C2–H4": 1.15, "Hf1–N5": 2.23, "C2–N5": 1.43, "N5–C6": 1.48, "Hf1–N14": 2.08, "C10–N14": 1.45, "N14–C15": 1.46, "Hf1–N23": 2.33, "C19–N23": 1.49, "N23–C24": 1.48, "Hf1–N32": 2.24, "C28–N32": 1.48, "N32–C33": 1.48}, "bader_charge_e": -0.73, "bader_charges_e": {"Hf1": 2.13, "C2": -0.08, "N5": -1.2, "C6": 0.31, "C10": 0.36, "N14": -1.15, "C15": 0.33, "C19": 0.28, "N23": -1.2, "C24": 0.29, "C28": 0.27, "N32": -1.21, "C33": 0.27}, "work_function_eV": {"clean": 4.4, "with_it": 3.69}, "d_band_centre_of_the_bonded_atoms_when_clean_eV": 1.39, "largest_move_of_a_slab_atom_Å": 0.3, "wavenumbers_cm-1": "54 68 71 79 99 111 122 126 134 147 166 175 188 198 203 213 226 232 234 245 253 261 276 282 292 294 315 326 329 345 353 405 412 429 471 495 504 542 683 869 873 900 928 995 1005 1044 1050 1059 1060 1065 1068 1072 1077 1089 1111 1116 1118 1126 1163 1179 1181 1210 1227 1363 1370 1373 1385 1393 1396 1400 1403 1408 1414 1416 1420 1424 1429 1432 1433 1442 1443 1447 1449 1454 1466 2459 2841 2851 2866 2867 2878 2885 2886 2890 2895 2926 2930 2936 2940 2948 2949 2954 2964 2984 2986 3019 3047 3075", "poses_and_their_eV_above_it_on_the_structures_mesh": [["Hf to 3 Hf and 2 Si; C to 2 Hf; H to 1 Hf; N to 1 Hf (×3)", 0.0], ["Hf to 3 Hf and 2 Si; C to 2 Hf and 1 Si; H to 1 Hf; N to 1 Hf (×3)", 0.27], ["Hf to 3 Hf and 1 Si; C to 2 Hf; H to 1 Hf; N to 1 Hf (×3)", 0.38]], "structure_Å": "Hf1 0.00 0.00 1.92; C2 -2.11 -2.45 1.31; H3 -2.37 -3.45 1.70; H4 -2.91 -1.72 1.68; N5 -0.78 -2.08 1.70; C6 -0.22 -3.03 2.69; H7 -0.35 -4.07 2.33; H8 -0.73 -2.93 3.66; H9 0.85 -2.86 2.82; C10 0.40 -0.10 5.18; H11 -0.02 0.65 5.88; H12 0.43 -1.07 5.72; H13 1.44 0.19 4.98; N14 -0.38 -0.19 3.96; C15 -1.75 -0.54 4.29; H16 -1.82 -1.53 4.78; H17 -2.40 -0.56 3.39; H18 -2.20 0.20 4.98; C19 -2.18 2.23 2.62; H20 -2.13 2.03 3.71; H21 -2.63 3.24 2.49; H22 -2.86 1.50 2.16; N23 -0.82 2.18 2.02; C24 0.00 3.05 2.90; H25 -0.46 4.05 2.98; H26 1.00 3.20 2.50; H27 0.06 2.62 3.92; C28 2.87 -1.35 2.83; H29 2.50 -1.35 3.87; H30 2.71 -2.35 2.40; H31 3.96 -1.17 2.86; N32 2.22 -0.31 2.00; C33 2.67 1.00 2.51; H34 3.77 1.08 2.49; H35 2.29 1.82 1.88; H36 2.33 1.18 3.55; Si(s) 0.44 0.36 -0.87; Hf(s) -0.48 -2.22 -0.60; Hf(s) 2.67 -0.88 -0.20; Hf(s) -0.96 2.68 -0.21; Si(s) -1.93 0.16 -0.13; Hf(s) -3.63 -1.92 -0.41"}, "run_times": ["a search for a fragment's poses with the learned potential PET-MAD (132 atoms): 1,409 s on 16 vCPUs (AMD EPYC).", "relaxations with a learned potential, and not DFT (132 atoms): 38 s on one shared H100.", "rev-vdW-DF2 relaxation of a slab, 5 runs (96 to 132 atoms): 89 to 2,276 s each on 16 vCPUs (AMD EPYC, Intel Xeon).", "rev-vdW-DF2 single point on a slab, with a search for lower electronic states, 3 runs (96 to 132 atoms): 130 to 976 s each on 16 vCPUs (AMD EPYC, Intel Xeon).", "r²SCAN+rVV10 single point on a slab, with a search for lower electronic states, 2 runs (96 to 132 atoms): 327 to 462 s each on 16 vCPUs (Intel Xeon).", "optB88-vdW single point on a slab, with a search for lower electronic states, 2 runs (96 to 132 atoms): 129 to 138 s each on 16 vCPUs (AMD EPYC, Intel Xeon).", "RPBE single point on a slab, with a search for lower electronic states, 2 runs (96 to 132 atoms): 66 to 97 s each on 16 vCPUs (AMD EPYC).", "rev-vdW-DF2 force constants of an adsorbate by finite differences in the DFT code, 6 runs (132 atoms): 1,837 to 4,863 s each on 16 vCPUs (AMD EPYC, Intel Xeon)."]}